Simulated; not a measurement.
{"formula": "TaMnSi", "space_group": "Pnma", "property": "relaxed structure and formation energy", "method": {"name": "r²SCAN", "program": "dft", "known_error": "On magnetic metals in our tests, it missed measured formation enthalpies by 0.08 eV per atom and volumes by 2% on average. Its competing phases and elements may have used any of our builds. Put on one zero, their energies agreed within 0.13 meV per atom in nine of ten, but about one magnetic run in fifty ended in another state."}, "notes": ["A learned potential took the relaxation's first steps, and DFT finished it. No distortion of lower symmetry was looked for, except any that an order of spins or orbitals brings, so the crystal may be unstable against one.", "The values with spin–orbit coupling rest on a further run, with no atom moved and the spins started along c. All the others leave it out.", "The hull is built from a list of measured and predicted phases of these elements, in the same method. Most of those were relaxed by a learned potential and then loosely by DFT, which in a few left the potential's cell as it was.", "In our tests the cohesive energies of 22 transition metals missed by 0.4 eV per atom on average, and a compound carries its elements' errors in proportion.", "The states at the Fermi level are averaged over about 0.1 eV.", "The formation energy is relative to bcc Ta, antiferromagnetic δ-Mn (lower in r²SCAN than its usual form) and diamond Si.", "r²SCAN can give a metal moments that are too large, or that the real one lacks, and can choose the wrong order."], "values": {"formation_energy_eV_per_atom": -0.581, "energy_above_hull_meV_per_atom": 0, "cohesive_energy_eV_per_atom": 5.86, "band_gap_eV": 0.0, "states_at_fermi_level_per_eV_per_atom": 0.25, "unenhanced_sommerfeld_coefficient_mJ_per_K2_per_mol_of_atoms": 0.59, "density_g_per_cm3": 10.53, "volume_Å3_per_atom": 13.87, "magnetic_order": "ferromagnetic", "kind_of_order_is_decided_in_this_method": true, "net_moment_μB_per_formula_unit": 2.06, "formation_energy_with_spin_orbit_eV_per_atom": -0.581, "band_gap_with_spin_orbit_eV": 0.0, "states_at_fermi_level_with_spin_orbit_per_eV_per_atom": 0.25, "dimensions_of_bonding": 3, "is_polar": false, "nearest_neighbours_Å": {"Mn–Si": 2.36, "Ta–Si": 2.61}, "neighbours": {"Ta": "5 Si (2 at 2.61, 2 at 2.63 and 1 at 2.68 Å), 6 Mn at 2.84 to 3.06 Å and 4 Ta (2 at 3.15 and 2 at 3.37 Å)", "Mn": "4 Si (2 at 2.36, 1 at 2.41 and 1 at 2.43 Å), 2 Mn at 2.64 Å and 6 Ta at 2.84 to 3.06 Å [distorted cuboctahedron]", "Si": "4 Mn (2 at 2.36, 1 at 2.41 and 1 at 2.43 Å) and 5 Ta (2 at 2.61, 2 at 2.63 and 1 at 2.68 Å)"}, "shortest_distances_of_other_pairs_Å": {"Si–Si": 3.53}, "lowest_mixture_of_other_formulas": [{"formula": "Ta5Si3", "space_group": "I4/mcm", "share_of_atoms": 0.533, "formation_energy_eV_per_atom": -0.669, "structure_is_from": "the Materials Project"}, {"formula": "Mn3Si", "space_group": "I4/mmm", "share_of_atoms": 0.333, "formation_energy_eV_per_atom": -0.283, "structure_is_from": "our own calculations"}, {"formula": "Mn5Si3", "space_group": "P6_3/mcm", "share_of_atoms": 0.133, "formation_energy_eV_per_atom": -0.378, "structure_is_from": "the Materials Project"}], "energy_above_that_mixture_meV_per_atom": -79}, "structure": {"cell": {"a": 6.317, "b": 3.531, "c": 7.461}, "sites": [["Ta", "4c", 0.0353, 0.25, 0.1721], ["Mn", "4c", 0.1373, 0.25, 0.5617], ["Si", "4c", 0.264, 0.25, 0.8695]], "relaxed_in": "r²SCAN", "before_relaxation": {"source": "a calculated one from the Open Quantum Materials Database", "space_group": "Pnma", "cell": {"a": 6.332, "b": 3.55, "c": 7.43}, "sites": [["Ta", "4c", 0.0331, 0.25, 0.1724], ["Mn", "4c", 0.1385, 0.25, 0.5618], ["Si", "4c", 0.2661, 0.25, 0.8701]]}}, "notes_on_the_results": {"notes": ["Another structure of this formula, one from the Materials Project in space group P-62m, lies 24 meV per atom above the crystal.", "The relaxed crystal is itself among the listed phases, one built by analogy with a form of TaFeSi.", "It has no gap, as the valence and conduction bands overlap, by at least 0.64 eV.", "With spin–orbit coupling it has no gap, as the valence and conduction bands, of both spins together, overlap by at least 0.56 eV. Without it there is none, as they overlap by at least 0.60 eV. The two overlaps come from different k-points, so a change in them needn't all be the coupling's."]}, "run_times": {"relaxation_and_ground_state": ["The learned potential PET-OMat, first guess at the structure, which DFT may not use (12 atoms): 7 s on 4 vCPUs (AMD EPYC).", "r²SCAN single point, 2 runs (12 atoms): 15 s (270 k-points, light settings) and 16 s (60 k-points, spin-polarised) on 4 vCPUs (Intel Xeon).", "r²SCAN single point, 27 runs (spin-polarised): from 6 s (12 atoms, 300 k-points, light settings) to 34 s (12 atoms, 540 k-points) on 16 vCPUs, summing to 6.8 min.", "r²SCAN relaxation, 4 runs (12 atoms, 240 k-points, spin-polarised): from 14 s to 37 s (both of those: 6 steps) on 16 vCPUs, summing to 89 s.", "r²SCAN single point with band energies, 4 runs (12 atoms, 540 k-points, spin-polarised): from 11 s (bands at 33 k-points) to 41 s (bands at 373 k-points) on 16 vCPUs, summing to 2.1 min.", "r²SCAN single point with density of states (12 atoms, 108 k-points, 864-point k-mesh for the density of states, spin-polarised): 26 s on 16 vCPUs (Intel Xeon).", "r²SCAN+SOC single point with density of states (12 atoms, 108 k-points, 864-point k-mesh for the density of states): 39 s on 16 vCPUs (Intel Xeon).", "r²SCAN+SOC single point with band energies (12 atoms, 108 k-points, bands at 22 k-points): 47 s on 16 vCPUs (Intel Xeon).", "Together these used 3.3 vCPU-hours."]}}